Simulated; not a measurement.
{"formula": "La2SnSe5", "space_group": "Pbam", "property": "Mössbauer parameters", "of": {"nucleus": "119Sn"}, "method": {"name": "r²SCAN+rVV10", "program": "dft", "known_error": "In our tests its isomer shifts missed 27 measured ones by 0.12 mm/s on average, and its splittings were typically a quarter off, and too large for tin(II)."}, "notes": ["The parameters are for atoms at rest. Velocities are for the γ ray of 23.87 keV. The splitting has the sign of eQVzz, for the excited level's tabulated quadrupole moment Q of −132 mb (Stone, IAEA, INDC(NDS)-0833, 2021).", "The isomer shift is against CaSnO₃ or SnO₂, from the density at the nucleus by a straight line that is fitted to the measured shifts of 27 sites. How well it ranks similar crystals hasn't been tested.", "Spin–orbit coupling is left out, which can move the gradients at and beside Sn. In our tests it moved some heavy elements' by next to nothing, and Bi's in Bi₂Se₃ by over half."], "structure": {"cell": {"a": 8.239, "b": 11.799, "c": 4.2}, "sites": [["La", "4g", 0.0766, 0.3302, 0], ["Sn", "2b", 0, 0, 0.5], ["Se", "2d", 0, 0.5, 0.5], ["Se", "4g", 0.1931, 0.0683, 0], ["Se", "4h", 0.1443, 0.7945, 0.5]], "relaxed_in": "r²SCAN+rVV10", "starting_structure": "a calculated one, made by putting other elements into a structure from the Materials Project or the Crystallography Open Database and relaxing it with the learned potential PET-OMat"}, "values": {"sites": {"Sn": {"isomer_shift_mm_per_s": 1.66, "quadrupole_splitting_mm_per_s": -0.2, "Vzz_1e21_V_per_m2": 2.39, "asymmetry": 0.4, "Vzz_axis": "at 89° to its shortest bond (to Se)"}}}, "ground_state": {"method": "r²SCAN+rVV10", "program": "dft", "energy_above_hull_meV_per_atom": 0, "magnetic_order": "none"}, "notes_on_the_results": {"notes": ["By Löwdin's projections, Sn's valence shell holds 1.33 s and 2.04 p electrons, of which the p orbital along the axis of Vzz holds 0.68 electrons, and the two across it 0.68 each on average. These counts move charge from anions to cations, so they compare only between sites with like neighbours, and to about 0.03 electron. In our tests an imbalance of under 0.2 electron followed the gradient poorly. In a few test crystals an s electron was worth about +3.6 mm/s of shift, and a p electron −0.4."]}, "run_times": {"this_property": ["r²SCAN+rVV10 single point with electric field gradients, 2 runs (16 atoms): 24 s (216 k-points) and 31 s (480 k-points) on 16 vCPUs (AMD EPYC).", "r²SCAN+rVV10 single point (16 atoms, 216 k-points): 37 s on 16 vCPUs (AMD EPYC).", "Together these used 25 vCPU-minutes."]}}